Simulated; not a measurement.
{"material": "Sn(100) on YAlO₃(010) (orthorhombic perovskite structure)", "family": "metal films on oxides and halides", "design": {"metal": "Sn(100)", "substrate": "YAlO3(010)"}, "interface": "Sn(100) on YAlO₃(010) (orthorhombic perovskite structure)", "metal_structure": "β-tin", "model": "A clean film on a clean face, at 0 K. It is strained to a common cell with at least six of its atoms to a layer, and never to a smaller one or a multiple of that, even where the two lattices match, so it usually meets the face at many different sites. The work of adhesion is the work to part them, or twice the metal's surface energy if that is less. The contact angle follows from it by the Young–Dupré equation.", "method": "r²SCAN+rVV10 with PAW, in the DFT code. The learned potential PET-MAD searched for the face's reconstruction and the film's placing, and DFT relaxed the lowest that it found, with the ceramic's lower half held and the film's outer layers rigid. There is no dipole correction. The film was laid on two reconstructions. The first is from a search of the face's smallest cell, and the second is the lowest that fits this cell from further searches, of larger cells too. The work is counted from the more stable interface, which is the second, to the lower of the two bare slabs and of the two free films. The structures, the distances and the work before the sides relax are that interface's. The ceramic's surface energy is that of the lowest reconstruction that PET-MAD found in short searches of the face's smallest cell and of larger ones, by r²SCAN+rVV10, with its own PAW datasets and a smooth cutoff centred on 540 eV. It was relaxed on the slab's top, and the underside's share was taken off, so that the value is for a slab with it on both faces. A longer search might lower it. Each material's crystal, the ceramic's surface energy and the metal's were calculated once beforehand, and aren't among this design's timed runs. The crystals are from the DFT code, and a surface energy whose method isn't given above is from the DFT code.", "check_against_measurements": {"summary": "The work of adhesion was compared with published wetting, mostly read at second hand (Harding 1970, Ogino 1973, Li 1992, Gladkikh 2015, and others). Nearly all is of liquid drops, whose works were divided by 0.78, the median ratio of the liquids' measured tensions to the calculated surface energies. On 46 pairs, changes were 0.73 J/m² off, against 0.84 for predicting none, but changes of substrate alone were no better than predicting none, and Fe, Co and Ni on silica came out about 1 J/m² too low. So the least change is supported only for a change of metal. A single contact angle, fitted to all pairs, does better, at 0.60. Pairs that reacted in the laboratory were left out, though some are allowed here, such as Ti on MgO. The angle was not scored, and the height and the barrier are unchecked. Three pairs that were found later, on Y₂O₃ and BaTiO₃, were missed by 0.4 to 0.6 J/m², and leave those figures nearly as they are. Only 16 of the listed crystals were compared, so the rest are unchecked, as are films of Sb, Bi and compounds.", "properties": {"work of adhesion": {"bar": "missed, with an error in a change of 0.73 J/m² where at most 0.45 was allowed, and 73% of signs right where 80% were needed", "least_change_taken_as_resolved": "0.8 J/m²"}}, "failed": {"a work of adhesion's change between two substrates": "an error in a change of 0.68 J/m², against a bar of 0.45 and 0.60 for predicting no change"}}, "warnings": ["This face is polar, so half of its outermost plane was moved to the slab's other side. A real one may be compensated otherwise."], "caution": "Some of these results are doubtful; see the notes after them.", "work_of_adhesion_J_per_m2": 0.33, "work_to_part_J_per_m2": 0.33, "work_to_part_before_sides_relax_J_per_m2": 0.36, "work_to_part_by_PET_MAD_J_per_m2": 0.04, "given_back_as_sides_relax_J_per_m2": null, "contact_angle_degrees": 117, "metal_surface_energy_J_per_m2": 0.59, "ceramic_surface_energy_mean_of_both_faces_J_per_m2": 1.95, "first_layer_above_highest_ceramic_atom_angstrom": 2.86, "first_layer_to_nearest_ceramic_atom": {"Sn–Al": {"least_angstrom": 3.57, "mean_angstrom": 4.08, "film_atoms": 12, "film_atoms_near_the_least": 8, "near_means_within_angstrom": 0.35}, "Sn–O": {"least_angstrom": 2.98, "mean_angstrom": 3.58, "film_atoms": 12, "film_atoms_near_the_least": 8, "near_means_within_angstrom": 0.35}, "Sn–Y": {"least_angstrom": 4.95, "mean_angstrom": 5.04, "film_atoms": 12, "film_atoms_near_the_least": 12, "near_means_within_angstrom": 0.35}}, "in_the_top_angstrom_of_a_cell_of_the_bare_face": "8 O and 4 Al, over the 4 cells that the film spans, for the reconstruction under the film", "area_angstrom2": 109.8, "film_principal_strains": [0.0462, -0.0552], "angle_as_laid_between_film_shortest_in_plane_bond_and_face_shortest_repeat_degrees": 12.4, "k_mesh": [3, 3, 1], "electron_barrier_with_HSE06_edges_eV": 3.2, "ceramic_HSE06_gap_on_its_mesh_eV": 7.37, "barrier_range_over_the_middle_atoms_eV": 0.46, "barrier_definition": "The bulk's HSE06 conduction edge, lined up on the electrostatic potential at the slab's middle atoms, less the slab's r²SCAN+rVV10 Fermi level. The range is the span of those atoms' line-ups. That span is between single sites of a thin, relaxed slab, and isn't the mean's error. In 173 test designs the innermost atoms alone moved the mean by at most about 0.25 eV.", "crystals": ["YAlO₃ is indexed in Pnma, with a = 5.310 Å, b = 7.362 Å, c = 5.168 Å, as DFT relaxed it. It started from the Materials Project's entry mp-3792, which PET-MAD relaxed first."], "structure_relaxed_by_PET_MAD": {"cell_angstrom": [[0.0, 10.621, 0.0], [-10.337, -5.31, 0.0], [0.0, 0.0, 37.98]], "elements": ["Al", "Al", "Al", "Al", "O", "O", "O", "O", "O", "O", "O", "O", "Y", "Y", "Y", "Y", "Y", "Y", "Y", "Y", "O", "O", "O", "O", "O", "O", "O", "O", "O", "O", "O", "O", "O", "O", "O", "O", "Al", "Al", "Al", "Al", "Al", "Al", "Al", "Al", "O", "O", "O", "O", "O", "O", "O", "O", "Y", "Y", "Y", "Y", "Y", "Y", "Y", "Y", "O", "O", "O", "O", "O", "O", "O", "O", "O", "O", "O", "O", "O", "O", "O", "O", "Al", "Al", "Al", "Al", "Al", "Al", "Al", "Al", "O", "O", "O", "O", "O", "O", "O", "O", "Y", "Y", "Y", "Y", "Y", "Y", "Y", "Y", "O", "O", "O", "O", "O", "O", "O", "O", "O", "O", "O", "O", "O", "O", "O", "O", "Al", "Al", "Al", "Al", "Al", "Al", "Al", "Al", "O", "O", "O", "O", "O", "O", "O", "O", "Y", "Y", "Y", "Y", "Y", "Y", "Y", "Y", "O", "O", "O", "O", "O", "O", "O", "O", "O", "O", "O", "O", "O", "O", "O", "O", "Al", "Al", "Al", "Al", "Sn", "Sn", "Sn", "Sn", "Sn", "Sn", "Sn", "Sn", "Sn", "Sn", "Sn", "Sn", "Sn", "Sn", "Sn", "Sn", "Sn", "Sn", "Sn", "Sn", "Sn", "Sn", "Sn", "Sn", "Sn", "Sn", "Sn", "Sn", "Sn", "Sn", "Sn", "Sn", "Sn", "Sn", "Sn", "Sn", "Sn", "Sn", "Sn", "Sn", "Sn", "Sn", "Sn", "Sn", "Sn", "Sn", "Sn", "Sn"], "positions_angstrom": [[-2.308, 2.301, 5.73], [-2.308, 7.611, 5.73], [-7.476, -3.01, 5.73], [-7.476, 2.301, 5.73], [-2.558, 0.68, 5.5], [-2.558, 5.991, 5.5], [-7.726, 5.991, 5.5], [-7.726, 0.68, 5.5], [-0.906, 3.211, 5.828], [-0.906, 8.521, 5.828], [-6.074, -2.1, 5.828], [-6.074, 3.211, 5.828], [-2.554, 5.021, 7.372], [-2.554, -0.29, 7.372], [-7.723, -0.29, 7.372], [-7.723, 5.021, 7.372], [-10.327, -2.926, 7.584], [-10.327, 2.385, 7.584], [-5.159, 7.695, 7.584], [-5.159, 2.385, 7.584], [-4.74, 0.174, 7.537], [-4.74, 5.485, 7.537], [-9.908, 5.485, 7.537], [-9.908, 0.174, 7.537], [-3.049, 2.796, 7.29], [-3.049, 8.107, 7.29], [-8.218, -2.514, 7.29], [-8.218, 2.796, 7.29], [-1.104, 3.738, 9.005], [-1.104, 9.049, 9.005], [-6.272, -1.572, 9.005], [-6.272, 3.738, 9.005], [-1.581, 1.106, 8.958], [-1.581, 6.417, 8.958], [-6.75, 6.417, 8.958], [-6.75, 1.106, 8.958], [-2.574, 2.661, 9.37], [-2.574, 7.971, 9.37], [-7.742, -2.65, 9.37], [-7.742, 2.661, 9.37], [-5.183, -0.009, 9.292], [-5.183, 5.302, 9.292], [-0.015, 10.612, 9.292], [-0.015, 5.302, 9.292], [-3.675, 4.165, 9.636], [-3.675, -1.145, 9.636], [-8.843, -1.145, 9.636], [-8.843, 4.165, 9.636], [-4.096, 1.573, 9.689], [-4.096, 6.883, 9.689], [-9.265, -3.738, 9.689], [-9.265, 1.573, 9.689], [-5.107, 2.936, 11.189], [-5.107, -2.375, 11.189], [-10.275, -2.375, 11.189], [-10.275, 2.936, 11.189], [-2.66, 0.27, 11.145], [-2.66, 5.581, 11.145], [-7.829, 5.581, 11.145], [-7.829, 0.27, 11.145], [-2.142, 2.537, 11.182], [-2.142, 7.848, 11.182], [-7.311, -2.773, 11.182], [-7.311, 2.537, 11.182], [-0.437, 5.204, 11.152], [-0.437, -0.106, 11.152], [-5.605, -0.106, 11.152], [-5.605, 5.204, 11.152], [-4.102, 1.557, 12.687], [-4.102, 6.868, 12.687], [-9.27, -3.753, 12.687], [-9.27, 1.557, 12.687], [-3.651, 4.212, 12.687], [-3.651, -1.098, 12.687], [-8.82, -1.098, 12.687], [-8.82, 4.212, 12.687], [-5.168, -0.0, 13.01], [-5.168, 5.31, 13.01], [0.0, 0.0, 13.01], [0.0, 5.31, 13.01], [-2.584, 2.655, 13.01], [-2.584, 7.966, 13.01], [-7.753, -2.655, 13.01], [-7.753, 2.655, 13.01], [-1.514, 1.099, 13.361], [-1.514, 6.41, 13.36], [-6.681, 6.418, 13.333], [-6.681, 1.107, 13.333], [-1.066, 3.756, 13.358], [-1.066, 9.066, 13.357], [-6.237, -1.546, 13.331], [-6.237, 3.764, 13.331], [-2.515, 5.028, 14.872], [-2.515, -0.284, 14.874], [-7.689, -0.265, 14.832], [-7.688, 5.046, 14.833], [-0.068, 2.368, 14.876], [-0.068, 7.679, 14.875], [-5.23, 7.698, 14.836], [-5.23, 2.387, 14.835], [-4.696, 0.136, 14.862], [-4.695, 5.448, 14.862], [-9.919, 5.417, 14.896], [-9.92, 0.108, 14.895], [-2.999, 2.765, 14.895], [-2.999, 8.075, 14.896], [-8.224, -2.515, 14.862], [-8.224, 2.795, 14.863], [-1.062, 3.708, 16.451], [-1.061, 9.02, 16.451], [-6.216, -1.516, 16.273], [-6.217, 3.795, 16.269], [-1.52, 1.054, 16.451], [-1.521, 6.365, 16.45], [-6.702, 6.452, 16.271], [-6.703, 1.139, 16.27], [-2.598, 2.611, 16.741], [-2.596, 7.924, 16.744], [-7.688, -2.614, 16.697], [-7.686, 2.696, 16.697], [-5.231, 0.04, 16.696], [-5.233, 5.349, 16.697], [-10.321, 5.264, 16.742], [-10.322, -0.044, 16.741], [-3.639, 4.234, 17.094], [-3.639, -1.076, 17.095], [-8.793, -1.096, 17.095], [-8.79, 4.214, 17.099], [-4.13, 1.561, 17.092], [-4.128, 6.87, 17.098], [-9.281, -3.732, 17.093], [-9.281, 1.578, 17.093], [-4.898, 3.034, 18.616], [-4.906, -2.275, 18.613], [-0.059, 2.859, 18.582], [-0.051, 8.168, 18.586], [-2.524, 0.199, 18.585], [-2.526, 5.516, 18.581], [-8.024, 5.693, 18.62], [-8.02, 0.378, 18.613], [-2.252, 2.457, 18.65], [-2.245, 7.772, 18.651], [-7.108, -2.742, 18.457], [-7.1, 2.562, 18.454], [-0.334, 5.116, 18.651], [-0.329, 10.426, 18.653], [-5.818, -0.089, 18.454], [-5.823, 5.219, 18.453], [-5.867, 1.817, 20.568], [-5.878, 7.124, 20.567], [-8.971, -3.24, 20.102], [-8.962, 2.063, 20.102], [-3.955, 4.727, 20.094], [-3.952, -0.588, 20.099], [-7.039, -0.839, 20.572], [-7.045, 4.468, 20.57], [-5.545, 0.117, 20.253], [-5.551, 5.425, 20.251], [-7.375, -2.538, 20.261], [-7.368, 2.768, 20.254], [-0.49, 14.925, 23.647], [-2.209, 12.265, 23.634], [-3.918, 9.592, 23.582], [-9.089, 12.255, 23.558], [-5.675, 6.962, 23.671], [-7.377, 14.924, 23.665], [-3.626, 15.229, 23.57], [-5.349, 12.571, 23.646], [-7.07, 9.909, 23.662], [-1.886, 17.868, 23.628], [-8.818, 7.255, 23.566], [-10.52, 4.592, 23.619], [-2.215, 17.543, 26.572], [-3.954, 14.893, 26.552], [-5.681, 12.22, 26.613], [-0.494, 9.577, 26.569], [-7.401, 9.561, 26.624], [-9.104, 6.922, 26.549], [-10.479, 9.976, 26.583], [-1.866, 12.635, 26.578], [-3.592, 9.98, 26.554], [-8.751, 12.625, 26.539], [-5.293, 7.33, 26.624], [-7.022, 15.291, 26.622], [-0.539, 14.74, 29.547], [-2.262, 12.084, 29.547], [-3.984, 9.429, 29.547], [-9.153, 12.084, 29.547], [-5.707, 6.774, 29.547], [-7.43, 14.74, 29.547], [-3.554, 15.404, 29.547], [-5.276, 12.748, 29.547], [-6.999, 10.093, 29.547], [-1.831, 18.059, 29.547], [-8.722, 7.438, 29.547], [-10.445, 4.783, 29.547], [-2.262, 17.395, 32.48], [-3.984, 14.74, 32.48], [-5.707, 12.084, 32.48], [-0.539, 9.429, 32.48], [-7.43, 9.429, 32.48], [-9.153, 6.774, 32.48], [-10.445, 10.093, 32.48], [-1.831, 12.748, 32.48], [-3.554, 10.093, 32.48], [-8.722, 12.748, 32.48], [-5.277, 7.438, 32.48], [-6.999, 15.404, 32.48]]}, "structure_relaxed_by_DFT": {"cell_angstrom": [[0.0, 10.621, 0.0], [-10.337, -5.31, 0.0], [0.0, 0.0, 37.98]], "elements": ["Al", "Al", "Al", "Al", "O", "O", "O", "O", "O", "O", "O", "O", "Y", "Y", "Y", "Y", "Y", "Y", "Y", "Y", "O", "O", "O", "O", "O", "O", "O", "O", "O", "O", "O", "O", "O", "O", "O", "O", "Al", "Al", "Al", "Al", "Al", "Al", "Al", "Al", "O", "O", "O", "O", "O", "O", "O", "O", "Y", "Y", "Y", "Y", "Y", "Y", "Y", "Y", "O", "O", "O", "O", "O", "O", "O", "O", "O", "O", "O", "O", "O", "O", "O", "O", "Al", "Al", "Al", "Al", "Al", "Al", "Al", "Al", "O", "O", "O", "O", "O", "O", "O", "O", "Y", "Y", "Y", "Y", "Y", "Y", "Y", "Y", "O", "O", "O", "O", "O", "O", "O", "O", "O", "O", "O", "O", "O", "O", "O", "O", "Al", "Al", "Al", "Al", "Al", "Al", "Al", "Al", "O", "O", "O", "O", "O", "O", "O", "O", "Y", "Y", "Y", "Y", "Y", "Y", "Y", "Y", "O", "O", "O", "O", "O", "O", "O", "O", "O", "O", "O", "O", "O", "O", "O", "O", "Al", "Al", "Al", "Al", "Sn", "Sn", "Sn", "Sn", "Sn", "Sn", "Sn", "Sn", "Sn", "Sn", "Sn", "Sn", "Sn", "Sn", "Sn", "Sn", "Sn", "Sn", "Sn", "Sn", "Sn", "Sn", "Sn", "Sn", "Sn", "Sn", "Sn", "Sn", "Sn", "Sn", "Sn", "Sn", "Sn", "Sn", "Sn", "Sn", "Sn", "Sn", "Sn", "Sn", "Sn", "Sn", "Sn", "Sn", "Sn", "Sn", "Sn", "Sn"], "positions_angstrom": [[-2.308, 2.301, 5.73], [-2.308, 7.611, 5.73], [-7.476, -3.01, 5.73], [-7.476, 2.301, 5.73], [-2.558, 0.68, 5.5], [-2.558, 5.991, 5.5], [-7.726, 5.991, 5.5], [-7.726, 0.68, 5.5], [-0.906, 3.211, 5.828], [-0.906, 8.521, 5.828], [-6.074, -2.1, 5.828], [-6.074, 3.211, 5.828], [-2.554, 5.021, 7.372], [-2.554, -0.29, 7.372], [-7.723, -0.29, 7.372], [-7.723, 5.021, 7.372], [-10.327, -2.926, 7.584], [-10.327, 2.385, 7.584], [-5.159, 7.695, 7.584], [-5.159, 2.385, 7.584], [-4.74, 0.174, 7.537], [-4.74, 5.485, 7.537], [-9.908, 5.485, 7.537], [-9.908, 0.174, 7.537], [-3.049, 2.796, 7.29], [-3.049, 8.107, 7.29], [-8.218, -2.514, 7.29], [-8.218, 2.796, 7.29], [-1.104, 3.738, 9.005], [-1.104, 9.049, 9.005], [-6.272, -1.572, 9.005], [-6.272, 3.738, 9.005], [-1.581, 1.106, 8.958], [-1.581, 6.417, 8.958], [-6.75, 6.417, 8.958], [-6.75, 1.106, 8.958], [-2.574, 2.661, 9.37], [-2.574, 7.971, 9.37], [-7.742, -2.65, 9.37], [-7.742, 2.661, 9.37], [-5.183, -0.009, 9.292], [-5.183, 5.302, 9.292], [-0.015, 10.612, 9.292], [-0.015, 5.302, 9.292], [-3.675, 4.165, 9.636], [-3.675, -1.145, 9.636], [-8.843, -1.145, 9.636], [-8.843, 4.165, 9.636], [-4.096, 1.573, 9.689], [-4.096, 6.883, 9.689], [-9.265, -3.738, 9.689], [-9.265, 1.573, 9.689], [-5.107, 2.936, 11.189], [-5.107, -2.375, 11.189], [-10.275, -2.375, 11.189], [-10.275, 2.936, 11.189], [-2.66, 0.27, 11.145], [-2.66, 5.581, 11.145], [-7.829, 5.581, 11.145], [-7.829, 0.27, 11.145], [-2.142, 2.537, 11.182], [-2.142, 7.848, 11.182], [-7.311, -2.773, 11.182], [-7.311, 2.537, 11.182], [-0.437, 5.204, 11.152], [-0.437, -0.106, 11.152], [-5.605, -0.106, 11.152], [-5.605, 5.204, 11.152], [-4.102, 1.557, 12.687], [-4.102, 6.868, 12.687], [-9.27, -3.753, 12.687], [-9.27, 1.557, 12.687], [-3.651, 4.212, 12.687], [-3.651, -1.098, 12.687], [-8.82, -1.098, 12.687], [-8.82, 4.212, 12.687], [-5.168, 0.0, 13.01], [-5.168, 5.31, 13.01], [0.0, 0.0, 13.01], [0.0, 5.31, 13.01], [-2.584, 2.655, 13.01], [-2.584, 7.966, 13.01], [-7.753, -2.655, 13.01], [-7.753, 2.655, 13.01], [-1.516, 1.094, 13.35], [-1.516, 6.404, 13.35], [-6.682, 6.413, 13.32], [-6.682, 1.102, 13.32], [-1.064, 3.75, 13.348], [-1.064, 9.061, 13.348], [-6.235, -1.551, 13.319], [-6.235, 3.76, 13.319], [-2.517, 5.023, 14.871], [-2.517, -0.287, 14.871], [-7.691, -0.267, 14.828], [-7.691, 5.043, 14.828], [-0.065, 2.365, 14.875], [-0.065, 7.675, 14.875], [-5.228, 7.695, 14.832], [-5.228, 2.385, 14.832], [-4.698, 0.129, 14.848], [-4.698, 5.44, 14.848], [-9.921, 5.411, 14.883], [-9.921, 0.101, 14.883], [-2.997, 2.758, 14.881], [-2.997, 8.068, 14.881], [-8.22, -2.525, 14.847], [-8.22, 2.786, 14.847], [-1.07, 3.713, 16.435], [-1.07, 9.023, 16.434], [-6.218, -1.513, 16.256], [-6.218, 3.797, 16.257], [-1.512, 1.058, 16.435], [-1.512, 6.368, 16.434], [-6.703, 6.451, 16.26], [-6.702, 1.141, 16.258], [-2.595, 2.608, 16.724], [-2.594, 7.918, 16.724], [-7.69, -2.613, 16.682], [-7.69, 2.697, 16.682], [-5.228, 0.04, 16.681], [-5.227, 5.35, 16.682], [-10.325, 5.262, 16.725], [-10.325, -0.048, 16.725], [-3.635, 4.244, 17.07], [-3.635, -1.066, 17.07], [-8.788, -1.088, 17.062], [-8.788, 4.222, 17.063], [-4.132, 1.569, 17.059], [-4.132, 6.88, 17.059], [-9.284, -3.722, 17.068], [-9.284, 1.588, 17.07], [-4.892, 3.024, 18.595], [-4.892, -2.287, 18.595], [-0.069, 2.843, 18.581], [-0.067, 8.155, 18.583], [-2.514, 0.189, 18.583], [-2.514, 5.5, 18.584], [-8.021, 5.681, 18.59], [-8.024, 0.369, 18.592], [-2.263, 2.458, 18.622], [-2.26, 7.768, 18.62], [-7.101, -2.733, 18.427], [-7.102, 2.576, 18.428], [-0.323, 5.113, 18.622], [-0.324, 10.424, 18.621], [-5.812, -0.078, 18.427], [-5.809, 5.231, 18.428], [-5.864, 1.81, 20.51], [-5.868, 7.118, 20.51], [-8.954, -3.276, 20.049], [-8.954, 2.034, 20.057], [-3.96, 4.692, 20.066], [-3.962, -0.62, 20.061], [-7.047, -0.847, 20.51], [-7.047, 4.463, 20.512], [-5.544, 0.106, 20.22], [-5.543, 5.415, 20.222], [-7.373, -2.551, 20.222], [-7.371, 2.759, 20.223], [-0.389, 15.035, 23.322], [-2.122, 12.376, 23.263], [-3.861, 9.716, 23.346], [-9.008, 12.375, 23.348], [-5.545, 7.064, 23.479], [-7.299, 15.043, 23.501], [-3.678, 15.158, 23.375], [-5.403, 12.546, 23.477], [-7.152, 9.88, 23.484], [-1.978, 17.809, 23.262], [-8.854, 7.202, 23.348], [-10.558, 4.535, 23.298], [-2.116, 17.679, 26.27], [-3.858, 15.011, 26.357], [-5.592, 12.346, 26.427], [-0.394, 9.712, 26.293], [-7.298, 9.688, 26.434], [-9.002, 7.049, 26.327], [-10.583, 9.835, 26.316], [-1.976, 12.484, 26.268], [-3.706, 9.84, 26.331], [-8.847, 12.494, 26.333], [-5.397, 7.189, 26.429], [-7.111, 15.159, 26.444], [-0.533, 14.746, 29.363], [-2.256, 12.09, 29.363], [-3.978, 9.435, 29.363], [-9.147, 12.09, 29.363], [-5.701, 6.78, 29.363], [-7.424, 14.746, 29.363], [-3.548, 15.409, 29.363], [-5.271, 12.754, 29.363], [-6.994, 10.099, 29.363], [-1.825, 18.065, 29.363], [-8.716, 7.444, 29.363], [-10.439, 4.788, 29.363], [-2.256, 17.401, 32.296], [-3.978, 14.746, 32.296], [-5.701, 12.09, 32.296], [-0.533, 9.435, 32.296], [-7.424, 9.435, 32.296], [-9.147, 6.78, 32.296], [-10.439, 10.099, 32.296], [-1.825, 12.754, 32.296], [-3.548, 10.099, 32.296], [-8.716, 12.754, 32.296], [-5.271, 7.444, 32.296], [-6.994, 15.41, 32.296]]}, "notes_on_the_results": {"warnings": ["The face's reconstructions come from short searches, so the film or the bare face may prefer yet another."], "why_null": "given_back_as_sides_relax_J_per_m2 wasn't calculated for the slabs that give the work to part."}, "run_times": ["search of a film's placings with PET-MAD (208 atoms): 162 s on 16 vCPUs (Intel Xeon).", "r²SCAN+rVV10 relaxation of a slab, 6 runs (48 to 208 atoms): 84 to 3,689 s each on 16 vCPUs (AMD EPYC, Intel Xeon).", "r²SCAN+rVV10 single point of a bare slab, 2 runs (160 atoms): 106 to 205 s each on 16 vCPUs (AMD EPYC, Intel Xeon).", "r²SCAN+rVV10 single point of a bare film in the DFT code, 2 runs (48 atoms): 77 to 131 s each on 16 vCPUs (Intel Xeon).", "r²SCAN+rVV10 single point of a joined cell, 2 runs (208 atoms): 150 to 340 s each on 32 vCPUs (Intel Xeon).", "r²SCAN+rVV10 single point of a crystal (20 atoms): 12 s on 16 vCPUs (Intel Xeon).", "HSE06 single point of a crystal (20 atoms): 40 s on 16 vCPUs (Intel Xeon).", "search of a film's placings with PET-MAD (208 atoms): 198 s on 16 vCPUs (AMD EPYC).", "r²SCAN+rVV10 relaxation of a joined cell (208 atoms): 821 s on 32 vCPUs (Intel Xeon).", "r²SCAN+rVV10 relaxation of a bare slab, 2 runs (160 atoms): 209 to 635 s each on 16 vCPUs (Intel Xeon).", "r²SCAN+rVV10 relaxation of a bare film in the DFT code, 2 runs (48 atoms): 122 to 146 s each on 16 vCPUs (AMD EPYC)."]}